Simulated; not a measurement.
{"material": "amorphous Ta₇₄Te₂₆ oxide", "family": "optical oxide films and glasses", "design": {"base": "Ta", "second": "Te", "second_percent": 26, "third": null, "third_percent": 0, "fourth": null, "fourth_percent": 0}, "nominal_atomic_percent": {"O": 70.33, "Ta": 21.96, "Te": 7.72}, "method": "The learned potential PET-MAD-S 1.6 cooled 6 melts of about 100 atoms (starting temperature 4000 to 4400 K) at 88 to 96 K/ps, with its pressure corrected to DFT's, to 45% of their starting temperature, and then to 300 K in a few ps. r²SCAN+rVV10 then relaxed each glass's atoms and volume at 0 K. Springs kept the hot anions from pairing. So fast a quench leaves more disorder than a real glass has, and the composition may really crystallise or unmix. VASP then calculated the cells in r²SCAN+rVV10 at one k-point, without spin. A learned potential proposes how the ions follow a strain or a field, and directions in which it slides are pinned. That can leave one cell's modulus a fifth too high. The moduli are Voigt's averages, an upper bound. Neighbours are counted within 1.32 times the cation's usual distance to its three nearest anions, and their means are over the cations. The mean bond length averages each kind of bond's median. The formation energy is from the elements' crystals and molecules, with no correction. The electrons' responses are plain r²SCAN's. The spectrum is of independent electrons on a finer mesh, with the empty bands raised by HSE06's shift. Tauc's line is fitted where α is 30,000 to 200,000 per cm, and no gap is given where it ends well below the cells' lowest transitions. The index is at 633 nm, from ε∞ in a finite field, with that spectrum's dispersion.", "check_against_measurements": {"summary": "Against measurements on dense films and bulk glasses of oxides and oxynitrides, this method's mean error, and its root-mean-square error in a change, were: density 1% low and 5% (45 cases); Young's modulus 18% low and 21% (29 cases); index 1% high and 3% (34 cases); dielectric constant κ 3% low and 37% (76 cases); Tauc gap 13% low and 23% (31 cases, and 1 with no value). Over amorphous materials of all sorts, they were 1% high and 2% for 50 bond lengths, and 1% high and 13% for 53 coordination numbers. No formation energy or thermal conductivity was compared.", "properties": {"density": {"bar": "met", "least_change_taken_as_resolved": "12%"}, "Young's modulus": {"bar": "missed, with an error in a change of 21% (23% among films), against a bar of 11% and 64% for predicting no change", "least_change_taken_as_resolved": "26%"}, "refractive index": {"bar": "missed, with an error in a change of 4.1% among films, against a bar of 3.5% and 19% for predicting no change", "least_change_taken_as_resolved": "7%"}, "dielectric constant κ": {"bar": "missed, with an error in a change of 37% (45% among films), against a bar of 15% and 90% for predicting no change", "least_change_taken_as_resolved": "57%"}, "Tauc gap": {"bar": "missed, with an error in a change of 23%, against a bar of 9% and 39% for predicting no change", "least_change_taken_as_resolved": "26%"}, "mean bond length": {"bar": "missed, with an error in a change of 2.7% among films, against a bar of 2% and 22% for predicting no change", "least_change_taken_as_resolved": "4%"}, "mean coordination number": {"bar": "missed, with an error in a change of 13% (15% among films), against a bar of 10% and 69% for predicting no change", "least_change_taken_as_resolved": "17%"}}}, "density_g_per_cm3": {"mean": 6.925, "standard_error": 0.042, "cells": 6}, "youngs_modulus_gpa": {"mean": 72.77, "standard_error": 2.664, "cells": 6}, "refractive_index": {"mean": 2.118, "standard_error": 0.007, "cells": 4}, "static_dielectric_constant": {"mean": 19.729, "standard_error": 0.771, "cells": 4}, "tauc_gap_ev": {"mean": 4.346, "standard_error": 0.07, "cells": 4}, "mean_coordination": {"mean": 5.207, "standard_error": 0.041, "cells": 6}, "mean_bond_length_angstrom": {"mean": 1.952, "standard_error": 0.002, "cells": 6}, "formation_energy_ev_per_atom": {"mean": -2.571, "standard_error": 0.012, "cells": 6}, "neighbours": {"O": {"Ta": {"number": 1.785, "median_distance_angstrom": 1.961}, "Te": {"number": 0.413, "median_distance_angstrom": 1.909}}, "Ta": {"O": {"number": 5.735, "median_distance_angstrom": 1.961}}, "Te": {"O": {"number": 3.723, "median_distance_angstrom": 1.909}}}, "spectrum": {"note": "Near and below the gap it includes the defect states that so fast a quench leaves.", "photon_energy_ev": [3.3, 3.8, 4.3, 4.8, 5.3, 5.8, 6.3, 6.8, 7.3], "epsilon_2": [0.0, 0.0, 0.012, 0.562, 2.108, 4.372, 5.73, 5.971, 5.559]}, "notes_on_the_results": {"remarks": ["HSE06's highest filled and lowest empty levels at Γ, which may be a defect's, lie 4.23, 4.46, 4.58, 4.40 eV apart in the cells. It puts the six levels on each side of the gap 0.99 eV further apart, on average, than r²SCAN does.", "Tauc's line is fitted to the cells' mean r²SCAN spectrum of independent electrons, raised by that much, where α is 30,000 to 200,000 cm⁻¹. α first reaches 10,000 cm⁻¹ at 4.55 eV and 100,000 cm⁻¹ at 5.05 eV.", "The cells' own indices are 2.134, 2.121, 2.112, 2.103, and those cells' mean density is 6.975 g/cm³."]}, "run_times": ["melt and quench on the learned potential PET-MAD-S 1.6 (with VASP's single points, to correct its pressure), 6 runs (98 to 101 atoms): 3,628 to 9,030 s each on 4 vCPUs (AMD EPYC, Intel Xeon).", "r²SCAN+rVV10 relaxation in VASP, 6 runs (98 to 101 atoms): 357 to 1,441 s each on 16 vCPUs (AMD EPYC, Intel Xeon).", "r²SCAN response to a field in VASP, 4 runs (98 to 101 atoms): 1,184 to 3,323 s each on 16 vCPUs (AMD EPYC, Intel Xeon).", "r²SCAN response to a field in VASP (again, by damped steps, as the Born charges had missed their sum rule), 2 runs (101 atoms): 3,050 to 3,966 s each on 16 vCPUs (AMD EPYC).", "r²SCAN+rVV10 force constants in VASP, 4 runs (98 to 101 atoms): 682 to 1,077 s each on 16 vCPUs (AMD EPYC).", "r²SCAN+rVV10 elastic constants in VASP, 6 runs (98 to 101 atoms): 624 to 1,270 s each on 16 vCPUs (AMD EPYC, Intel Xeon).", "HSE06 levels in VASP, 4 runs (98 to 101 atoms): 250 to 319 s each on 16 vCPUs (AMD EPYC, Intel Xeon).", "r²SCAN optical spectrum in VASP, 4 runs (98 to 101 atoms): 467 to 889 s each on 16 vCPUs (AMD EPYC, Intel Xeon)."]}